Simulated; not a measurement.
{"material": "AlN with Ca on 16.7% of the cation sites and Hf on 16.7% of the cation sites, as a (0001) film at +1% biaxial strain", "series": ["AlN with 8 X on cation sites and 8 Hf on cation sites, in a cell of 48 formula units, as a film at +1% strain: the element X changes", "AlN with 8 Ca on cation sites and 8 X on cation sites, in a cell of 48 formula units, as a film at +1% strain: the element X changes", "AlN with n Ca on cation sites and n Hf on cation sites, in a cell of 48 formula units, as a film at +1% strain: the number n changes", "AlN with 8 Ca on cation sites and 8 Hf on cation sites, in a cell of 48 formula units, as a film: the strain changes"], "method": "Plane-wave PAW DFT in our DFT code, with static nuclei, in a neutral periodic cell of 48 formula units, Al32Ca8Hf8N48. Structures were searched with the learned potential PET-MAD, which also proposed the steps, and relaxed on r²SCAN+rVV10's forces at the k-point (¼, ¼, ¼). Values in r²SCAN, PBEsol and LDA are each relaxed again in that functional, on its own lattice, and HSE06's are single points on the r²SCAN+rVV10 structures. Energies, gaps and charges are taken on four k-points that include Γ, after a search for lower electronic states, which also tries spin in the main method, and in the others if the gap is narrow. A gap is between the last filled and the first empty level there, a defect's included. The smooth cutoff is centred at 570 eV, or 510 eV in HSE06. The film is a bulk cell with no surfaces, whose plane is held at this strain from the same composition's stress-free wurtzite phase (positive is tensile). Its height is free. The cations are in one fixed quasi-random arrangement. Coordinations are Hoppe's effective ones, with their weighted bond lengths. The dopants' and vacancies' sites aren't searched again in the reversed state, so it can differ in energy. Uniform reversal is a climbing elastic band on which the columns of atoms along c are held in step. The atoms are otherwise free. A barrier is its top over the starting state. That top wasn't tested for a second unstable direction, so a lower way may lie beside it. The polarisation is half the charge that a reversal moves along c, by Berry phases. Those phases, and the images' and the reversed state's energies, are at (¼, ¼, ¼). The steepest slope is the field along c at which the band's own path would run downhill throughout. Nothing is relaxed in a field, so it only estimates the intrinsic coercive field. Real films switch by nuclei and moving walls, at lower fields. The free path holds no atoms, and its barrier depends on the cell's size. It was searched with PET-MAD, on which its way between the saddles rests. The other methods have only the saddle that is highest in the main one.", "known_errors": ["The checks against measurements give mean differences, for r²SCAN+rVV10 unless another method is named. Our marks were set beforehand. A value's is in brackets, and changes between compositions or stresses have to be within 50% of their size, with 80% going the right way.", "The polarisation, against the remanent one of AlScN, AlBN, AlYN, AlGdN, GaScN and ZnMgO films: 7% off on 15 values (mark 10%); the changes are 37% off; 6 of 6 go the right way. This met our marks.", "The steepest slope of a uniform reversal's energy against its polarisation, in stress-free cells, against alloy films' coercive fields: 4.0 times as large on 9 values (mark 50%). This missed our marks. In clamped AlScN it's 6 times. Films switch by nuclei and moving walls.", "That slope's relative changes, against those of coercive fields: the changes are 39% off; 12 of 14 go the right way. This met our marks.", "Barriers have no measured values. Other dopants weren't checked, nor the effects of vacancies.", "VASP's r²SCAN+rVV10 differs by 1% on 6 barriers (of 228 meV per formula unit on average).", "In undoped crystals, on 24 barriers (of 409 meV per formula unit on average), the differences from the RPA are 3% for r²SCAN+rVV10, 4% for r²SCAN, 8% for PBEsol, 4% for LDA and 2% for HSE06.", "The free path is searched twice, the second time harder, and the lower sound one is kept. ", "Our DFT code warns that the Berry phases' mesh is coarse, but 2×2×4 k-points changed 7 polarisations by 0.2% at most.", "Another quasi-random arrangement of the dopants changed 12 uniform barriers by 4% on average, and 19 meV per formula unit at most."], "starting_state": {"r²SCAN+rVV10": {"a_A": 3.331, "c_A": 5.086, "c_over_a": 1.527, "mean_u": 0.3945, "least_and_most_buckling_of_a_column_A": [0.16, 0.72], "volume_per_cation_site_A3": 24.44, "by_element": {"Al": {"coordination": 3.9, "bond_A": 1.917, "bader_charge_e": 2.48}, "Ca": {"coordination": 4.1, "bond_A": 2.291, "bader_charge_e": 1.44}, "Hf": {"coordination": 4.0, "bond_A": 2.054, "bader_charge_e": 2.31}, "N": {"coordination": 3.5, "bond_A": 1.953, "bader_charge_e": -2.28}}, "mean_stress_in_the_plane_GPa": 2.8}, "gap_eV": {"r²SCAN+rVV10": 2.12, "HSE06": 2.91}}, "uniform_reversal": {"by the layered hexagonal structure": {"motion": "Each buckled layer flattens, and buckles the other way.", "barrier_meV_per_formula_unit": {"r²SCAN+rVV10": 252.9, "r²SCAN": 262.1, "PBEsol": 214.9, "LDA": 211.0, "HSE06": 257.4}, "polarisation_uC_per_cm2": {"r²SCAN+rVV10": 106.5, "r²SCAN": 106.8, "PBEsol": 105.2, "LDA": 105.9}, "steepest_slope_as_a_field_there_and_back_MV_per_cm": {"r²SCAN+rVV10": [24.1, 24.3], "r²SCAN": [24.5, 24.8], "PBEsol": [21.0, 21.1], "LDA": [21.3, 21.4]}, "reversed_state's_energy_meV_per_formula_unit": {"r²SCAN+rVV10": -16.2, "r²SCAN": -14.6, "PBEsol": -15.1, "LDA": -16.9}, "r²SCAN+rVV10": {"anions'_mean_travel_against_the_cations_A": 1.06, "effective_charge_of_an_anion_over_that_travel_e": -3.06, "images": {"charge_switched_uC_per_cm2": [0.0, 5.6, 15.0, 30.0, 51.2, 76.4, 103.6, 134.9, 162.3, 183.5, 198.0, 207.4, 212.9], "energy_meV_per_formula_unit": [0.0, 9.1, 40.1, 94.9, 166.1, 228.1, 252.5, 221.1, 150.3, 79.3, 26.0, -6.4, -16.2], "largest_force_left_eV_per_A": 0.05}}, "top": {"r²SCAN+rVV10": {"a_A": 3.331, "c_A": 4.599, "c_over_a": 1.381, "mean_u": 0.4964, "least_and_most_buckling_of_a_column_A": [-0.01, 0.06], "volume_per_cation_site_A3": 22.09, "by_element": {"Al": {"coordination": 3.5, "bond_A": 1.877, "bader_charge_e": 2.5}, "Ca": {"coordination": 4.6, "bond_A": 2.219, "bader_charge_e": 1.38}, "Hf": {"coordination": 4.3, "bond_A": 2.055, "bader_charge_e": 2.32}, "N": {"coordination": 3.4, "bond_A": 1.924, "bader_charge_e": -2.29}}, "mean_stress_in_the_plane_GPa": -17.7}, "gap_eV": {"r²SCAN+rVV10": 1.19, "HSE06": 1.87}}}}, "lowest_free_path_found": {"search": "PET-MAD relaxed 10 paths, towards 1 reversed state. The one that was kept, by its r²SCAN+rVV10 top, began as the route by the layered hexagonal structure, taken by single columns. It has 17 high summits in PET-MAD, of which r²SCAN+rVV10 refined 1.", "barrier_meV_per_formula_unit": {"r²SCAN+rVV10": 45.0, "r²SCAN": 43.5, "PBEsol": 42.3, "LDA": 42.8, "HSE06": 42.6}, "r²SCAN+rVV10": {"barrier_eV_per_cell": 2.16, "barrier_over_the_lowest_uniform_one": 0.18, "columns_at_the_top": {"under a fifth of the way": 10, "on their way": 3, "over four fifths of the way": 11}}, "top": {"r²SCAN+rVV10": {"a_A": 3.331, "c_A": 5.102, "c_over_a": 1.532, "mean_u": 0.5003, "least_and_most_buckling_of_a_column_A": [-0.68, 0.68], "volume_per_cation_site_A3": 24.51, "by_element": {"Al": {"coordination": 3.9, "bond_A": 1.911, "bader_charge_e": 2.48}, "Ca": {"coordination": 4.2, "bond_A": 2.301, "bader_charge_e": 1.44}, "Hf": {"coordination": 4.0, "bond_A": 2.057, "bader_charge_e": 2.33}, "N": {"coordination": 3.4, "bond_A": 1.945, "bader_charge_e": -2.28}}, "mean_stress_in_the_plane_GPa": 1.7}, "gap_eV": {"r²SCAN+rVV10": 2.59, "HSE06": 3.27}}}, "changes": {"from": "AlN with Ca on 16.7% of the cation sites and Hf on 16.7% of the cation sites, as a (0001) film at 0% biaxial strain", "the barrier to uniform reversal by the layered hexagonal structure, in meV per formula unit": {"r²SCAN+rVV10": -59.4, "r²SCAN": -58.3, "PBEsol": -58.1, "LDA": -60.3, "HSE06": -58.7, "methods_agree_on_the_sign": "yes"}, "the barrier on the lowest free path found, in meV per formula unit": {"r²SCAN+rVV10": 5.5, "r²SCAN": 6.8, "PBEsol": 3.2, "LDA": 1.4, "HSE06": 7.9, "methods_agree_on_the_sign": "too close to tell"}, "the polarisation that reverses by the layered hexagonal structure, in μC/cm²": {"r²SCAN+rVV10": -5.7, "r²SCAN": -5.6, "PBEsol": -6.1, "LDA": -6.4, "methods_agree_on_the_sign": "yes"}}, "r²SCAN+rVV10_structure_at_the_top_by_the_layered_hexagonal_structure": {"cell_A": [[9.993, 0.0, 0.0], [0.0, 11.539, 0.0], [0.0, 0.0, 9.198]], "fractional_positions": {"Al": "0.0060 0.0222 0.9752; 0.1605 0.2530 0.9786; 0.9975 0.1607 0.2433; 0.9933 0.0050 0.4716; 0.1573 0.2521 0.4695; 0.9948 0.1709 0.7044; 0.1524 0.4174 0.7117; 0.9888 0.6796 0.2248; 0.1659 0.9310 0.2280; 0.9876 0.5031 0.4741; 0.9838 0.6692 0.7186; 0.1601 0.9218 0.7211; 0.3300 0.1652 0.2338; 0.5027 0.4041 0.2379; 0.5029 0.2466 0.4873; 0.3335 0.4978 0.9701; 0.5095 0.7293 0.9510; 0.5113 0.9166 0.2346; 0.5204 0.7455 0.4969; 0.5175 0.9050 0.7205; 0.8389 0.2453 0.9646; 0.6649 0.1614 0.2411; 0.6773 0.9955 0.4784; 0.8285 0.2432 0.4830; 0.6709 0.1600 0.7159; 0.8389 0.4085 0.7145; 0.6653 0.4881 0.9565; 0.8380 0.9289 0.2155; 0.6747 0.4966 0.4933; 0.8266 0.7599 0.4848; 0.6860 0.6614 0.7248; 0.8443 0.9277 0.7285", "Ca": "0.1624 0.4140 0.2245; 0.3508 0.9934 0.9741; 0.3486 0.0007 0.4780; 0.3140 0.1548 0.7211; 0.5031 0.4170 0.7219; 0.3318 0.6836 0.7241; 0.6652 0.0060 0.9730; 0.8145 0.7684 0.9655", "Hf": "0.9959 0.4997 0.9654; 0.1602 0.7618 0.9693; 0.1537 0.7558 0.4761; 0.4985 0.2521 0.9714; 0.3415 0.6712 0.2211; 0.3314 0.4936 0.4817; 0.8279 0.4048 0.2305; 0.6738 0.6611 0.2246", "N": "0.9988 0.0038 0.2311; 0.1587 0.2294 0.2355; 0.9926 0.1673 0.4745; 0.1435 0.4204 0.4737; 0.0093 0.0117 0.7125; 0.1368 0.2645 0.7093; 0.0010 0.1799 0.9704; 0.1734 0.4168 0.9654; 0.9766 0.5220 0.2138; 0.1548 0.7572 0.2224; 0.9803 0.6626 0.4706; 0.1470 0.9221 0.4575; 0.9915 0.5046 0.7243; 0.1305 0.7631 0.7186; 0.9974 0.6686 0.9694; 0.1488 0.9283 0.9882; 0.3426 0.9965 0.2284; 0.5019 0.2444 0.2242; 0.3311 0.1967 0.4619; 0.5166 0.4104 0.4703; 0.3379 0.9510 0.7226; 0.5132 0.2320 0.7306; 0.3175 0.1815 0.9890; 0.4966 0.4263 0.9800; 0.3565 0.5001 0.2339; 0.5108 0.7556 0.2317; 0.3428 0.6756 0.4659; 0.5334 0.8990 0.4728; 0.3080 0.4972 0.7059; 0.5347 0.7431 0.7145; 0.3378 0.6597 0.9824; 0.5175 0.8772 0.9780; 0.6723 0.0008 0.2387; 0.8328 0.2322 0.2356; 0.6648 0.1636 0.4705; 0.8346 0.4107 0.4714; 0.6740 0.0001 0.7093; 0.8295 0.2481 0.7094; 0.6791 0.1877 0.9827; 0.8242 0.4056 0.9721; 0.6574 0.4846 0.2293; 0.8372 0.7675 0.2310; 0.6763 0.6567 0.4654; 0.8406 0.9195 0.4843; 0.6963 0.5048 0.7171; 0.8319 0.7567 0.7079; 0.6554 0.6401 0.9801; 0.8596 0.9429 0.9563"}}, "run_times": ["one route's r²SCAN+rVV10 relaxations and elastic bands in our DFT code, with starts and steps from PET-MAD (96 atoms): 742 s on 8 vCPUs (AMD EPYC 9755).", "a search for paths with PET-MAD, and its r²SCAN+rVV10 saddles in our DFT code, 2 runs (96 atoms): 2,959 to 6,130 s each on 16 vCPUs (AMD EPYC 9755, Intel Xeon 6975P-C).", "r²SCAN+rVV10 single points in our DFT code, with a search for lower electronic states and Bader charges (96 atoms): 593 s on 8 vCPUs (AMD EPYC 9755).", "the phases, bands and saddle relaxed again in r²SCAN, in our DFT code, with steps from PET-MAD (96 atoms): 542 s on 8 vCPUs (AMD EPYC 9755).", "r²SCAN single points in our DFT code, with a search for lower electronic states (96 atoms): 310 s on 8 vCPUs (AMD EPYC 9755).", "the phases, bands and saddle relaxed again in PBEsol, in our DFT code, with steps from PET-MAD (96 atoms): 493 s on 8 vCPUs (AMD EPYC 9755).", "PBEsol single points in our DFT code, with a search for lower electronic states (96 atoms): 54 s on 8 vCPUs (AMD EPYC 9755).", "the phases, bands and saddle relaxed again in LDA, in our DFT code, with steps from PET-MAD (96 atoms): 532 s on 8 vCPUs (AMD EPYC 9755).", "LDA single points in our DFT code, with a search for lower electronic states (96 atoms): 83 s on 8 vCPUs (AMD EPYC 9755).", "HSE06 single points in our DFT code, with a search for lower electronic states (96 atoms): 61 s on one H100.", "r²SCAN+rVV10 single points in our DFT code, with a search for lower electronic states and Berry phases (96 atoms): 695 s on 8 vCPUs (AMD EPYC 9755).", "r²SCAN single points in our DFT code, with a search for lower electronic states and Berry phases (96 atoms): 678 s on 8 vCPUs (AMD EPYC 9755).", "PBEsol single points in our DFT code, with a search for lower electronic states and Berry phases (96 atoms): 163 s on 8 vCPUs (AMD EPYC 9755).", "LDA single points in our DFT code, with a search for lower electronic states and Berry phases (96 atoms): 134 s on 8 vCPUs (AMD EPYC 9755)."]}